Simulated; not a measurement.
{"formula": "TbNi(SO4)(OH)3", "space_group": "P2_12_12_1", "property": "magnetic ground state among collinear orders", "method": {"name": "r²SCAN+U (U = 2.4 eV on Ni)", "program": "our DFT code", "known_error": "On oxides and halides with a U in our tests, it told rightly whether a magnet has a net moment or is an antiferromagnet in 158 of 184, missed measured ordered moments by 0.3 μB on average, and gave an order to 10 of 11 that really have none. Its competing phases and elements may have used any of our builds. Put on one zero, their energies agreed within 0.13 meV per atom in nine of ten, but about one magnetic run in fifty ended in another state."}, "notes": ["The moments are spins alone, and a site's is that within a sphere whose radius is about 0.4 of its atom's shortest bond.", "A label such as O6 counts that element's sites, in the structure's order.", "A real form can lie above another if it is made at high pressure or temperature. DFT can also misrank two forms, as r²SCAN puts rutile above anatase, and hcp Co above bcc.", "Tb is calculated as trivalent, with its 4f electrons held in the core, so their moment and levels are left out. Its PAW file is pslibrary's, regenerated with an added f projector that was set by agreement with VASP.", "Tb's filled 4f level can really lie above the anions' bands, and narrow the gap greatly.", "In our tests on oxides of divalent Mn or Ni, the gap in r²SCAN with a U was mostly too narrow, by up to 1.8 eV."], "caution": "Some of these results are doubtful; see the notes after them.", "structure": {"cell": {"a": 6.19, "b": 6.52, "c": 13.316}, "sites": [["Tb", "4a", 0.2249, 0.1868, 0.4231], ["Ni", "4a", 0.0352, 0.2573, 0.9951], ["H", "4a", 0.0507, 0.0393, 0.6192], ["H", "4a", 0.0869, 0.9612, 0.1013], ["H", "4a", 0.1989, 0.7511, 0.3481], ["S", "4a", 0.2201, 0.525, 0.6823], ["O", "4a", -0.002, 0.9389, 0.8059], ["O", "4a", 0.0068, 0.562, 0.9474], ["O", "4a", 0.0244, 0.9541, 0.035], ["O", "4a", 0.1327, 0.6353, 0.1449], ["O", "4a", 0.1984, 0.3971, 0.2785], ["O", "4a", 0.2067, 0.8271, 0.4099], ["O", "4a", 0.2166, 0.6986, 0.6077]], "relaxed_in": "r²SCAN+U (U = 2.4 eV on Ni)", "starting_structure": "a measured one from the Crystallography Open Database"}, "values": {"magnetic_order_without_4f_moments": "ferromagnetic", "kind_of_order_is_decided_in_this_method": false, "net_moment_without_4f_moments_μB_per_formula_unit": 2.0, "magnetisation_without_4f_moments_T": 0.17, "site_moments_without_4f_moments_μB": {"Ni": 1.71, "O6": 0.04, "O7": 0.05}, "list_of_orders": [{"order": "spins opposed in none of the Ni–Ni pairs at 3.10 Å, all at 6.52 Å and 3/4 at 7.31 Å", "energy_meV_per_magnetic_atom": 0.0}, {"order": "parallel spins", "energy_meV_per_magnetic_atom": 0}, {"order": "spins opposed in none of the Ni–Ni pairs at 3.10 Å, none at 6.52 Å and half at 7.31 Å", "energy_meV_per_magnetic_atom": 0.0}, {"order": "spins opposed in half of the Ni–Ni pairs at 3.10 Å, all at 6.52 Å and half at 7.31 Å", "energy_meV_per_magnetic_atom": 1.8}, {"order": "spins opposed in all of the Ni–Ni pairs at 3.10 Å, none at 6.52 Å and all at 7.31 Å", "energy_meV_per_magnetic_atom": 3.9}]}, "ground_state": {"method": "r²SCAN+U", "program": "our DFT code", "energy_above_hull_meV_per_atom": 8}, "notes_on_the_results": {"notes": ["By their coarse meshes of k-points, the list's energies can be several meV off.", "The crystal lies 8 meV per atom above another structure of this formula, a measured one (COD 1508439) in space group Pnma.", "The magnetic order is undecided, since the lowest states are too close to rank with confidence. One of them has opposed spins and no net moment, and the values are for another.", "This is the lowest state found from 12 collinear starts. The list's distances and energies, per Ni, are from rougher runs with fewer k-points, on the structure relaxed from parallel spins. In the rougher runs, an opposed order at +1.8 meV per Ni has a gap in r²SCAN+U that is 0.14 eV wider than parallel spins'. The list leaves out further states, from +1.8 up."]}}